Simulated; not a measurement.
{"material": "Hf0.5Zr0.5O2 with Mg on 6.25% of the cation sites and W on 6.25% of the cation sites, stress-free", "wanted": "its permittivity, stiffness and piezoelectric constants", "series": ["Hf0.5Zr0.5O2 with n Mg on cation sites and n W on cation sites, in a cell of 32 formula units, stress-free: the number n changes", "Fluorite oxides with 2 Mg on cation sites and 2 W on cation sites, in a cell of 32 formula units, stress-free: the host changes", "Hf0.5Zr0.5O2 with 2 X on cation sites and 2 W on cation sites, in a cell of 32 formula units, stress-free: the element X changes"], "method": "Plane-wave PAW DFT in our DFT code, at 0 K, in a neutral periodic cell of 32 formula units, Hf14Zr14Mg2W2O64, with a smooth cutoff centred at 570 eV (510 in HSE06). Structures were searched with the learned potential PET-MAD, and relaxed on the forces of r²SCAN+rVV10. The cations are in one fixed quasi-random arrangement. The search for the tetragonal phase leans against forms in which Hf and Zr lose their eighth bond, so such a form can lie lower. The cell's edges are relaxed and its angles held, but for the monoclinic one. Values in r²SCAN, PBEsol, LDA and HSE06 are each relaxed again in that functional, on its own lattice. Gaps are between the last filled and the first empty level on four k-points that include Γ, after a search for lower electronic states. Optical permittivities and Born charges are by perturbation theory, on k-points that our DFT code refines. The ions' harmonic response, the stiffness and the Berry phases are by finite differences on the k-point (¼, ¼, ¼), and in HSE06 on those four points.", "definitions": "Permittivities are relative and at fixed strain, stiffnesses are at fixed field, and piezoelectric constants are the proper ones. All are those of one domain, with no part from moving walls, hopping defects or a change of phase. Axes 1, 2 and 3 are x, y and z, which lie along or near each cell's a, b and c. In the polar phase a is the long axis, and c points along the polarisation as counted from the fluorite structure. The tetragonal phase has a cell like the fluorite's, and its fourfold axis is that of its largest shift, which is usually a. d33f is along c, with the plane across it clamped. A mean is a third of the trace. The effective polar frequency is that at which one vibration with all the Born charges' strength would give the ions' part of the permittivity. The shifts are means along axis 3, for a field or a strain along it, and linearity is tested only there. Coordinations are Hoppe's effective ones.", "known_errors": ["Mean errors of r²SCAN+rVV10 against measurements at room temperature, with marks that were set beforehand: monoclinic and polar fluorites' static permittivity, 17% on 4 values (mark 25%); bulk yttria-stabilised zirconia's static permittivity, 21% on 4 values (mark 20%) and 44% on 1 change with doping, which misses; doped tetragonal and cubic films' static permittivity, 41% on 6 values (mark 25%), which misses; yttria-stabilised zirconia's optical permittivity, 9% on 1 value (mark 10%).", "For HfO2 and its alloys alone, the sizes were off by these amounts: static permittivity −31 to +145% (8 values).", "For ZrO2 and its alloys alone, the sizes were off by these amounts: static permittivity −11 to +27% (6 values); optical permittivity +9% (1 value).", "Laboratories differ by up to about half on these permittivities. Stiffnesses, piezoelectric constants, strained films and uncompensated vacancies weren't checked against measurements.", "Against denser k-meshes, in one or two doped cells, the semilocal permittivities, stiffnesses and e33 moved by 0.2% at most, and the shears' e by under 2%, but the one k-point splits tetragonal HfO2's two equal principal values by up to 6%.", "In 16 polar cells VASP, along our DFT code's patterns of shifts, differed on average by 2.9% in the ions' part of ε33, 3.7% in e33 and 0.6% in C33.", "In 3 doped hafnias, the standard deviation between two or three quasi-random arrangements was 0 to 2% in the monoclinic phase's mean static permittivity, 1 to 5% in the polar one's, 18 to 39% in the tetragonal one's and 7 to 43% in e33.", "In 5 doped zirconias, the standard deviation between two or three quasi-random arrangements was 0 to 1% in the monoclinic phase's mean static permittivity, 1 to 10% in the polar one's, 2 to 7% in the tetragonal one's and 3 to 32% in e33."], "doubts": ["Some of these results are doubtful; see the notes after them."], "phases": {"polar orthorhombic (Pca2₁)": {"mean_static_permittivity": {"r²SCAN+rVV10": 23.7, "r²SCAN": 24.8, "PBEsol": 25.1, "LDA": 23.5, "HSE06": 24.0}, "static_permittivity_11_22_33": {"r²SCAN+rVV10": [20.5, 25.6, 25.2], "r²SCAN": [20.9, 27.0, 26.4], "PBEsol": [21.8, 27.6, 26.0], "LDA": [20.7, 25.6, 24.1], "HSE06": [20.1, 26.1, 25.8]}, "mean_optical_permittivity": {"r²SCAN+rVV10": 4.95, "r²SCAN": 4.92, "PBEsol": 5.4, "LDA": 5.42, "HSE06": 4.58}, "e33_C_per_m2": {"r²SCAN+rVV10": -1.61, "r²SCAN": -1.57, "PBEsol": -1.5, "LDA": -1.63, "HSE06": -1.57}, "e31_C_per_m2": {"r²SCAN+rVV10": -2.14, "r²SCAN": -2.62, "PBEsol": -2.02, "LDA": -1.58, "HSE06": -2.76}, "e32_C_per_m2": {"r²SCAN+rVV10": -1.65, "r²SCAN": -1.73, "PBEsol": -1.56, "LDA": -1.47, "HSE06": -1.7}, "e15_C_per_m2": {"r²SCAN+rVV10": -0.34, "r²SCAN": -0.43, "PBEsol": -0.32, "LDA": -0.23, "HSE06": -0.46}, "e24_C_per_m2": {"r²SCAN+rVV10": 0.67, "r²SCAN": 0.65, "PBEsol": 0.71, "LDA": 0.74, "HSE06": 0.55}, "d33_pm_per_V": {"r²SCAN+rVV10": -2.5, "r²SCAN": -2.1, "PBEsol": -2.3, "LDA": -3.0, "HSE06": -2.1}, "d31_pm_per_V": {"r²SCAN+rVV10": -4.8, "r²SCAN": -7.4, "PBEsol": -4.7, "LDA": -2.5, "HSE06": -8.5}, "d32_pm_per_V": {"r²SCAN+rVV10": -1.9, "r²SCAN": -1.7, "PBEsol": -1.9, "LDA": -1.8, "HSE06": -1.4}, "d15_pm_per_V": {"r²SCAN+rVV10": -4.0, "r²SCAN": -5.7, "PBEsol": -4.1, "LDA": -2.6, "HSE06": -6.4}, "d24_pm_per_V": {"r²SCAN+rVV10": 7.8, "r²SCAN": 7.7, "PBEsol": 8.9, "LDA": 8.7, "HSE06": 6.3}, "d33f_pm_per_V": {"r²SCAN+rVV10": -4.34, "r²SCAN": -4.25, "PBEsol": -4.21, "LDA": -4.41, "HSE06": -4.17}, "C11_C22_C33_GPa": {"r²SCAN+rVV10": [346, 380, 373], "r²SCAN": [307, 375, 373], "PBEsol": [335, 365, 359], "LDA": [381, 385, 372], "HSE06": [293, 382, 380]}, "C23_C13_C12_GPa": {"r²SCAN+rVV10": [122, 96, 132], "r²SCAN": [119, 82, 116], "PBEsol": [120, 98, 131], "LDA": [129, 117, 153], "HSE06": [119, 75, 110]}, "C44_C55_C66_GPa": {"r²SCAN+rVV10": [87, 83, 120], "r²SCAN": [85, 75, 113], "PBEsol": [80, 78, 113], "LDA": [85, 88, 123], "HSE06": [87, 72, 112]}, "Hill_bulk_and_shear_moduli_GPa": {"r²SCAN+rVV10": [199, 106], "r²SCAN": [186, 101], "PBEsol": [195, 100], "LDA": [215, 107], "HSE06": [182, 101]}, "gap_eV": {"r²SCAN+rVV10": 2.92, "r²SCAN": 2.96, "PBEsol": 2.56, "LDA": 2.53, "HSE06": 4.14}, "lattice_constants_A": {"r²SCAN+rVV10": [5.241, 5.015, 5.05], "r²SCAN": [5.261, 5.028, 5.065], "PBEsol": [5.234, 5.013, 5.045], "LDA": [5.186, 4.974, 5.001], "HSE06": [5.254, 5.022, 5.06]}, "what_explains_them_in_r²SCAN+rVV10": {"volume_per_cation_site_A3": 33.19, "density_g_per_cm3": 8.156, "by_element": {"Mg": {"coordination": 6.1, "bond_A": 2.137, "bader_charge_e": 1.78, "mean_born_charge_e": 2.36, "shift_against_O_pm_per_MV_per_cm": 0.82, "shift_against_O_pm_per_percent_of_strain": -1.35}, "Hf": {"coordination": 6.6, "bond_A": 2.125, "bader_charge_e": 2.73, "mean_born_charge_e": 5.26, "shift_against_O_pm_per_MV_per_cm": 0.83, "shift_against_O_pm_per_percent_of_strain": -1.12}, "Zr": {"coordination": 6.6, "bond_A": 2.139, "bader_charge_e": 2.69, "mean_born_charge_e": 5.34, "shift_against_O_pm_per_MV_per_cm": 0.84, "shift_against_O_pm_per_percent_of_strain": -1.15}, "W": {"coordination": 6.3, "bond_A": 1.969, "bader_charge_e": 3.14, "mean_born_charge_e": 6.63, "shift_against_O_pm_per_MV_per_cm": 0.63, "shift_against_O_pm_per_percent_of_strain": -0.86}, "O": {"coordination": 3.3, "bond_A": 2.114, "bader_charge_e": -1.34, "mean_born_charge_e": -2.6}}, "largest_shear_stress_that_the_held_shape_leaves_GPa": 0.6, "anions'_mean_polar_shift_A": 0.276, "effective_polar_frequency_per_cm": 304, "ions'_part_of_the_permittivity_33": {"linear": 20.3, "between fields of ±1 MV/cm": 20.3}, "with_the_ions_clamped": {"e33_C_per_m2": 0.62, "C33_GPa": 441}, "ions'_part_of_e33_C_per_m2": {"linear": -2.22, "between strains of ±0.5%": -2.23}}}, "tetragonal (P4₂/nmc)": {"mean_static_permittivity": {"r²SCAN+rVV10": 42.3, "r²SCAN": 47.7, "PBEsol": 42.6, "LDA": 42.0, "HSE06": 43.7}, "static_permittivity's_principal_values": {"r²SCAN+rVV10": [19.1, 47.1, 60.7], "r²SCAN": [19.3, 50.2, 73.7], "PBEsol": [20.5, 48.6, 58.7], "LDA": [20.5, 45.5, 60.0], "HSE06": [19.4, 45.4, 66.4]}, "mean_optical_permittivity": {"r²SCAN+rVV10": 4.88, "r²SCAN": 4.84, "PBEsol": 5.32, "LDA": 5.37, "HSE06": 4.52}, "Hill_bulk_and_shear_moduli_GPa": {"r²SCAN+rVV10": [174, 51]}, "gap_eV": {"r²SCAN+rVV10": 3.32, "r²SCAN": 3.38, "PBEsol": 2.94, "LDA": 2.78, "HSE06": 4.59}, "lattice_constants_A": {"r²SCAN+rVV10": [5.24, 5.064, 5.055], "r²SCAN": [5.273, 5.073, 5.067], "PBEsol": [5.228, 5.06, 5.051], "LDA": [5.146, 5.019, 5.011], "HSE06": [5.265, 5.066, 5.06]}, "share_of_Hf_and_Zr_with_eight_bonds_of_those_that_vacancies_allow": {"r²SCAN+rVV10": 0.57, "r²SCAN": 0.54, "PBEsol": 0.5, "LDA": 0.61, "HSE06": 0.5}, "what_explains_them_in_r²SCAN+rVV10": {"volume_per_cation_site_A3": 33.53, "density_g_per_cm3": 8.072, "by_element": {"Mg": {"coordination": 5.4, "bond_A": 2.109, "bader_charge_e": 1.77, "mean_born_charge_e": 2.31, "shift_against_O_pm_per_MV_per_cm": 2.93}, "Hf": {"coordination": 6.4, "bond_A": 2.126, "bader_charge_e": 2.73, "mean_born_charge_e": 5.28, "shift_against_O_pm_per_MV_per_cm": 2.88}, "Zr": {"coordination": 6.4, "bond_A": 2.135, "bader_charge_e": 2.69, "mean_born_charge_e": 5.38, "shift_against_O_pm_per_MV_per_cm": 2.49}, "W": {"coordination": 5.1, "bond_A": 1.881, "bader_charge_e": 3.14, "mean_born_charge_e": 6.73, "shift_against_O_pm_per_MV_per_cm": 0.94}, "O": {"coordination": 3.1, "bond_A": 2.1, "bader_charge_e": -1.34, "mean_born_charge_e": -2.61}}, "largest_shear_stress_that_the_held_shape_leaves_GPa": 0.4, "anions'_mean_tetragonal_shift_along_a_b_c_A": [0.32, 0.04, 0.01], "effective_polar_frequency_per_cm": 215, "ions'_part_of_the_permittivity_33": {"linear": 54.7, "between fields of ±1 MV/cm": 59.2}}}, "monoclinic (P2₁/c)": {"mean_static_permittivity": {"r²SCAN+rVV10": 19.5, "r²SCAN": 20.0, "PBEsol": 20.5, "LDA": 19.4, "HSE06": 19.3}, "static_permittivity's_principal_values": {"r²SCAN+rVV10": [15.8, 20.7, 22.1], "r²SCAN": [16.3, 21.1, 22.6], "PBEsol": [16.7, 21.5, 23.3], "LDA": [15.8, 20.3, 22.0], "HSE06": [15.9, 20.3, 21.8]}, "mean_optical_permittivity": {"r²SCAN+rVV10": 4.81, "r²SCAN": 4.77, "PBEsol": 5.22, "LDA": 5.24, "HSE06": 4.43}, "Hill_bulk_and_shear_moduli_GPa": {"r²SCAN+rVV10": [173, 91]}, "gap_eV": {"r²SCAN+rVV10": 2.83, "r²SCAN": 2.83, "PBEsol": 2.46, "LDA": 2.46, "HSE06": 3.99}, "lattice_constants_A": {"r²SCAN+rVV10": [5.262, 5.095, 5.18], "r²SCAN": [5.3, 5.118, 5.176], "PBEsol": [5.268, 5.098, 5.17], "LDA": [5.209, 5.052, 5.138], "HSE06": [5.301, 5.122, 5.159]}, "what_explains_them_in_r²SCAN+rVV10": {"angles_deg": [90.0, 90.0, 99.2], "volume_per_cation_site_A3": 34.27, "density_g_per_cm3": 7.897, "by_element": {"Mg": {"coordination": 5.6, "bond_A": 2.109, "bader_charge_e": 1.77, "mean_born_charge_e": 2.38, "shift_against_O_pm_per_MV_per_cm": 0.72}, "Hf": {"coordination": 6.6, "bond_A": 2.123, "bader_charge_e": 2.72, "mean_born_charge_e": 5.2, "shift_against_O_pm_per_MV_per_cm": 0.56}, "Zr": {"coordination": 6.6, "bond_A": 2.134, "bader_charge_e": 2.68, "mean_born_charge_e": 5.27, "shift_against_O_pm_per_MV_per_cm": 0.56}, "W": {"coordination": 6.4, "bond_A": 1.971, "bader_charge_e": 3.14, "mean_born_charge_e": 6.84, "shift_against_O_pm_per_MV_per_cm": 0.6}, "O": {"coordination": 3.3, "bond_A": 2.115, "bader_charge_e": -1.33, "mean_born_charge_e": -2.58}}, "largest_shear_stress_that_the_held_shape_leaves_GPa": 0.2, "effective_polar_frequency_per_cm": 340, "ions'_part_of_the_permittivity_33": {"linear": 15.8, "between fields of ±1 MV/cm": 15.8}}}}, "changes": {"from": "Hf0.5Zr0.5O2, stress-free", "the polar phase's mean static permittivity": {"r²SCAN+rVV10": 0.8, "r²SCAN": 1.2, "PBEsol": 0.9, "LDA": 0.8, "HSE06": 1.3, "methods_agree_on_the_sign": "yes"}, "the polar phase's e33, in C/m²": {"r²SCAN+rVV10": -0.09, "r²SCAN": -0.2, "PBEsol": -0.06, "LDA": -0.02, "HSE06": -0.22, "methods_agree_on_the_sign": "yes"}, "the polar phase's d33 with its plane clamped, in pm/V": {"r²SCAN+rVV10": -0.46, "r²SCAN": -0.77, "PBEsol": -0.39, "LDA": -0.25, "HSE06": -0.85, "methods_agree_on_the_sign": "yes"}, "the tetragonal phase's mean static permittivity": {"r²SCAN+rVV10": -17.9, "r²SCAN": -29.6, "PBEsol": -20.8, "LDA": -4.2, "HSE06": -19.2, "methods_agree_on_the_sign": "yes"}, "the monoclinic phase's mean static permittivity": {"r²SCAN+rVV10": 1.0, "r²SCAN": 1.2, "PBEsol": 1.1, "LDA": 0.9, "HSE06": 1.2, "methods_agree_on_the_sign": "yes"}}, "r²SCAN+rVV10_structure_of_the_polar_phase": {"cell_A": [[10.483, 0.0, 0.0], [0.0, 10.031, 0.0], [0.0, 0.0, 10.1]], "fractional_positions": {"Mg": "0.9826 0.9947 0.9925; 0.4735 0.5038 0.4917", "Hf": "0.9814 0.9890 0.5027; 0.0143 0.7640 0.2504; 0.9879 0.4910 0.4989; 0.0174 0.2529 0.7460; 0.7292 0.7565 0.5029; 0.7365 0.2582 0.4991; 0.5121 0.7529 0.7412; 0.5150 0.7596 0.2506; 0.4838 0.4929 0.0020; 0.5139 0.2621 0.7498; 0.2614 0.9888 0.2437; 0.2322 0.7596 0.9993; 0.2332 0.7582 0.4989; 0.2290 0.2515 0.9981", "Zr": "0.0165 0.7619 0.7532; 0.9886 0.4906 0.9998; 0.0202 0.2521 0.2443; 0.7673 0.9896 0.7561; 0.7693 0.9903 0.2491; 0.7390 0.7622 0.0072; 0.7678 0.4952 0.2501; 0.7331 0.2520 0.0070; 0.4864 0.9911 0.9967; 0.4864 0.9921 0.5059; 0.2632 0.9879 0.7534; 0.2694 0.4899 0.7469; 0.2673 0.4954 0.2515; 0.2382 0.2592 0.5011", "W": "0.7686 0.4872 0.7510; 0.5152 0.2672 0.2588", "O": "0.8658 0.8468 0.8734; 0.8797 0.8534 0.6254; 0.8670 0.8553 0.3783; 0.8776 0.8504 0.1299; 0.9288 0.5780 0.8078; 0.8120 0.5829 0.5824; 0.9333 0.5925 0.3230; 0.8157 0.5852 0.0666; 0.8540 0.3596 0.8667; 0.8871 0.3576 0.6260; 0.8631 0.3596 0.3760; 0.8863 0.3553 0.1215; 0.9289 0.0925 0.8140; 0.8137 0.0905 0.5693; 0.9292 0.0938 0.3274; 0.8152 0.0898 0.0738; 0.6164 0.8778 0.8733; 0.6318 0.8966 0.6259; 0.6166 0.8977 0.3756; 0.6313 0.8978 0.1246; 0.6908 0.6385 0.8097; 0.5675 0.6617 0.5684; 0.6843 0.6617 0.3210; 0.5701 0.6579 0.0715; 0.6210 0.4015 0.8748; 0.6544 0.3899 0.6386; 0.6046 0.3881 0.3776; 0.6295 0.3899 0.1337; 0.6733 0.1524 0.8344; 0.5677 0.1646 0.5707; 0.6771 0.1709 0.3123; 0.5596 0.1649 0.0861; 0.3664 0.8526 0.8743; 0.3822 0.8546 0.6250; 0.3665 0.8657 0.3732; 0.3860 0.8538 0.1229; 0.4365 0.5897 0.8240; 0.3134 0.5953 0.5742; 0.4299 0.5947 0.3122; 0.3158 0.5851 0.0656; 0.3696 0.3535 0.8799; 0.3854 0.3542 0.6253; 0.3730 0.3482 0.3676; 0.3945 0.3485 0.1323; 0.4343 0.0890 0.8155; 0.3170 0.0872 0.5652; 0.4421 0.1092 0.3120; 0.3171 0.0850 0.0646; 0.1184 0.8938 0.8774; 0.1310 0.8931 0.6255; 0.1140 0.8987 0.3759; 0.1385 0.8853 0.1304; 0.1777 0.6539 0.8240; 0.0630 0.6620 0.5669; 0.1821 0.6624 0.3211; 0.0639 0.6581 0.0710; 0.1118 0.3876 0.8735; 0.1340 0.3953 0.6230; 0.1182 0.3944 0.3740; 0.1393 0.3937 0.1222; 0.1856 0.1613 0.8159; 0.0676 0.1593 0.5685; 0.1885 0.1586 0.3182; 0.0703 0.1564 0.0720"}}, "notes_on_the_results": {"doubts": ["In every method the tetragonal cell has distorted with the cell's own period, and only 50 to 61% of the Hf and Zr that could have eight bonds keep them. That can halve its permittivity."]}, "run_times": ["one phase's search with PET-MAD, and its r²SCAN+rVV10 relaxations in our DFT code, 6 runs (96 atoms): 175 to 584 s each on 8 vCPUs (AMD EPYC, Intel Xeon).", "r²SCAN+rVV10 relaxations and responses to fields and strains, for 3 phases, in our DFT code (96 atoms): 3,088 s on 16 vCPUs (AMD EPYC).", "the phases relaxed again in r²SCAN, in our DFT code, with steps from PET-MAD (96 atoms): 217 s on 8 vCPUs (Intel Xeon).", "r²SCAN relaxations and responses to fields and strains, for 3 phases, in our DFT code (96 atoms): 3,024 s on 16 vCPUs (AMD EPYC 9755).", "the phases relaxed again in PBEsol, in our DFT code, with steps from PET-MAD (96 atoms): 139 s on 8 vCPUs (Intel Xeon).", "PBEsol relaxations and responses to fields and strains, for 3 phases, in our DFT code (96 atoms): 1,747 s on 16 vCPUs (AMD EPYC 9755).", "the phases relaxed again in LDA, in our DFT code, with steps from PET-MAD (96 atoms): 171 s on 8 vCPUs (Intel Xeon).", "LDA relaxations and responses to fields and strains, for 3 phases, in our DFT code (96 atoms): 2,043 s on 16 vCPUs (AMD EPYC).", "HSE06 relaxations and responses to fields and strains, for 3 phases, in our DFT code (96 atoms): 484 s on one H100."]}